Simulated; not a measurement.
{"formula": "Rb2AgNbSe4", "space_group": "Fddd", "property": "phonon spectrum", "method": {"name": "harmonic phonons by finite displacements in r²SCAN+rVV10", "program": "The DFT code for the forces and phonopy 4.13 for the interpolation, with our own scripts for the force constants and sums", "known_error": "In our tests of r²SCAN on insulators without moments, the highest optical frequency at Γ, without any longitudinal shift, was typically 1.3% from the measured one (91 crystals) and the entropy at 298 K 1.2% (62), with nine in ten within about 6 and 4%, but one soft polar mode was 30% too low."}, "notes": ["The force constants are from frozen waves at 5 distinct wavevectors, on a superlattice that is at least 12 Å across.", "The LO–TO splitting is from Born charges and ε∞ found by perturbation theory with r²SCAN.", "The optical frequencies at Γ are without the shift of the longitudinal modes.", "The sums over the modes are given whether or not the crystal survives to each temperature, and leave out anharmonicity and thermal expansion.", "An instability between the calculated wavevectors could be missed, as could a weak one to a uniform strain.", "The Debye temperature is that of a Debye spectrum with the same mean frequency, and can lie far from the usual one, which rests on the sound waves.", "The dispersion's lines are in the reciprocal axes of the conventional cell, and run from Γ up to the wave that doubles the primitive cell. A point with * is interpolated, which is least sure for the lowest branches, and can make a real mode imaginary. At ζ = 0 the longitudinal modes have their shift for that direction.", "Wavevectors q are in the reciprocal axes of the conventional cell. After ≡ comes the shortest equivalent one.", "The remaining notes are on the crystal's structure and ground state.", "r²SCAN+rVV10 puts Cu's and Ag's filled d levels too high, so such a compound's gap is typically 0.6 to 1.1 eV too narrow, and can close."], "values": {"has_imaginary_modes": false, "highest_frequency_cm-1": 326, "optical_frequencies_at_gamma_cm-1": [20, 22, 26, 39, 43, 44, 48, 50, 55, 62, 66, 67, 68, 69, 72, 78, 78, 81, 81, 84, 85, 103, 106, 107, 107, 108, 116, 120, 124, 136, 137, 140, 140, 153, 153, 171, 172, 244, 247, 310, 311, 313, 316, 317, 322], "highest_longitudinal_frequency_at_gamma_cm-1": 325, "frequencies_at_zone_boundary_cm-1": {"q = (0, 0, 1)": [11, 11, 20, 20, 31, 31, 32, 32, 45, 45, 54, 54, 63, 63, 65, 65, 69, 69, 80, 80, 84, 84, 89, 89, 105, 105, 107, 107, 111, 111, 123, 123, 137, 137, 140, 140, 153, 153, 171, 171, 246, 246, 310, 310, 316, 316, 322, 322], "q = (1, 0, 0) ≡ (0, 1, 1)": [25, 25, 32, 32, 36, 36, 43, 43, 44, 44, 55, 55, 63, 63, 64, 64, 69, 69, 77, 77, 83, 83, 83, 83, 102, 102, 104, 104, 113, 113, 123, 123, 137, 137, 140, 140, 154, 154, 172, 172, 245, 245, 311, 311, 317, 317, 321, 321], "q = (0, 1, 0)": [25, 25, 29, 29, 42, 42, 43, 43, 45, 45, 48, 48, 62, 62, 68, 68, 72, 72, 76, 76, 79, 79, 86, 86, 102, 102, 104, 104, 113, 113, 123, 123, 137, 137, 140, 140, 154, 154, 172, 172, 245, 245, 311, 311, 317, 317, 321, 321], "q = (1/2, 1/2, 1/2)": [25, 30, 35, 35, 37, 37, 39, 44, 47, 47, 55, 60, 64, 67, 68, 70, 74, 74, 77, 80, 81, 83, 96, 96, 96, 97, 100, 102, 109, 110, 113, 117, 139, 139, 141, 141, 161, 162, 168, 169, 246, 247, 315, 316, 316, 317, 320, 326]}, "dispersion_cm-1": {"(ζ, 0, 0)": {"ζ = 0": [0, 0, 0, 20, 22, 26, 39, 43, 44, 48, 50, 58, 62, 66, 67, 68, 69, 73, 78, 81, 81, 83, 84, 85, 103, 106, 107, 107, 108, 116, 123, 124, 136, 137, 140, 140, 153, 153, 171, 172, 244, 247, 311, 313, 316, 317, 322, 325], "ζ = 1/2*": [22, 32, 33, 36, 36, 39, 39, 45, 46, 48, 56, 61, 63, 64, 68, 71, 71, 72, 80, 80, 83, 84, 93, 94, 98, 98, 101, 103, 108, 110, 113, 117, 139, 139, 141, 141, 161, 162, 167, 169, 246, 247, 315, 315, 317, 319, 320, 324], "ζ = 1": [25, 25, 32, 32, 36, 36, 43, 43, 44, 44, 55, 55, 63, 63, 64, 64, 69, 69, 77, 77, 83, 83, 83, 83, 102, 102, 104, 104, 113, 113, 123, 123, 137, 137, 140, 140, 154, 154, 172, 172, 245, 245, 311, 311, 317, 317, 321, 321]}, "(0, ζ, 0)": {"ζ = 0": [0, 0, 0, 20, 22, 26, 39, 43, 46, 48, 50, 55, 62, 66, 68, 69, 69, 73, 78, 79, 81, 84, 85, 93, 103, 106, 107, 108, 108, 116, 120, 124, 136, 137, 140, 141, 153, 153, 171, 172, 244, 247, 310, 311, 316, 317, 322, 322], "ζ = 1/2*": [11, 19, 26, 29, 32, 33, 35, 42, 47, 48, 49, 53, 62, 66, 66, 68, 70, 73, 77, 78, 78, 81, 85, 91, 103, 104, 105, 105, 110, 114, 122, 124, 137, 137, 140, 141, 153, 153, 171, 172, 245, 246, 311, 313, 315, 319, 320, 322], "ζ = 1": [25, 25, 29, 29, 42, 42, 43, 43, 45, 45, 48, 48, 62, 62, 68, 68, 72, 72, 76, 76, 79, 79, 86, 86, 102, 102, 104, 104, 113, 113, 123, 123, 137, 137, 140, 140, 154, 154, 172, 172, 245, 245, 311, 311, 317, 317, 321, 321]}, "(0, 0, ζ)": {"ζ = 0": [0, 0, 0, 20, 22, 26, 39, 43, 44, 48, 50, 55, 62, 66, 67, 68, 69, 73, 79, 81, 81, 84, 85, 91, 103, 106, 107, 107, 108, 116, 120, 124, 137, 138, 140, 140, 153, 153, 171, 172, 244, 247, 310, 311, 313, 317, 322, 322], "ζ = 1/2*": [7, 8, 18, 21, 23, 25, 38, 40, 44, 46, 51, 59, 62, 63, 66, 67, 69, 70, 79, 81, 84, 85, 85, 91, 103, 106, 107, 107, 108, 114, 121, 124, 137, 138, 140, 140, 153, 153, 171, 171, 245, 246, 310, 311, 314, 317, 322, 322], "ζ = 1": [11, 11, 20, 20, 31, 31, 32, 32, 45, 45, 54, 54, 63, 63, 65, 65, 69, 69, 80, 80, 84, 84, 89, 89, 105, 105, 107, 107, 111, 111, 123, 123, 137, 137, 140, 140, 153, 153, 171, 171, 246, 246, 310, 310, 316, 316, 322, 322]}}, "density_of_states": {"bin_width_cm-1": 20, "percent_of_modes": [1, 12, 12, 16, 9, 15, 6, 7, 5, 0, 0, 0, 4, 0, 0, 9, 3]}, "mean_frequency_cm-1": 122, "mean_frequency_by_element_cm-1": {"Rb": 66, "Ag": 88, "Nb": 225, "Se": 133}, "debye_temperature_of_the_mean_frequency_K": 234, "widest_gap_cm-1": 72, "branch_groups": [{"branches": 32, "range_cm-1": [0, 124], "kinetic_energy_percent": {"Se": 42, "Rb": 37, "Ag": 13}}, {"branches": 4, "range_cm-1": [136, 141], "kinetic_energy_percent": {"Se": 71, "Ag": 27}}, {"branches": 4, "range_cm-1": [153, 172], "kinetic_energy_percent": {"Se": 81, "Ag": 14}}, {"branches": 2, "range_cm-1": [244, 247], "kinetic_energy_percent": {"Se": 99}}, {"branches": 6, "range_cm-1": [310, 326], "kinetic_energy_percent": {"Nb": 60, "Se": 39}}], "zero_point_energy_meV_per_atom": 22.7, "vibrational_free_energy_meV_per_atom": {"50 K": 21, "100 K": 13, "200 K": -17, "298 K": -59, "600 K": -229, "1000 K": -515}, "vibrational_entropy_J_per_K_mol_atoms": {"50 K": 9.8, "100 K": 21.0, "200 K": 35.7, "298 K": 45.0, "600 K": 62.1, "1000 K": 74.7}, "isochoric_heat_capacity_J_per_K_mol_atoms": {"50 K": 12.9, "100 K": 19.0, "200 K": 22.9, "298 K": 23.9, "600 K": 24.7, "1000 K": 24.8}, "isochoric_specific_heat_at_298_K_J_per_g_K": 0.278, "mean_on_site_force_constant_N_per_m": {"Rb": 24, "Ag": 66, "Nb": 351, "Se": 114}, "rms_displacement_along_one_axis_at_298_K_Å": {"Rb": 0.183, "Ag": 0.175, "Nb": 0.12, "Se": 0.153}, "rms_displacement_along_one_axis_at_0_K_Å": {"Rb": 0.059, "Ag": 0.052, "Nb": 0.039, "Se": 0.051}, "rms_displacement_by_axis_at_298_K_Å": {"Rb": {"a": 0.198, "b": 0.187, "c": 0.161}, "Ag": {"a": 0.112, "b": 0.183, "c": 0.214}, "Nb": {"a": 0.1, "b": 0.129, "c": 0.129}, "Se": {"a": 0.135, "b": 0.164, "c": 0.16}}}, "structure": {"origin_choice": 2, "cell": {"a": 6.072, "b": 13.82, "c": 24.089}, "sites": [["Rb", "16g", 0.125, 0.125, 0.4435], ["Ag", "8a", 0.125, 0.125, 0.125], ["Nb", "8b", 0.125, 0.125, 0.625], ["Se", "32h", 0.0959, 0.2712, 0.9338]], "relaxed_in": "r²SCAN+rVV10", "starting_structure": "a measured one from the Crystallography Open Database"}, "ground_state": {"method": "r²SCAN+rVV10", "program": "dft", "energy_above_hull_meV_per_atom": 0, "magnetic_order": "none"}, "notes_on_the_results": {"notes": ["The zone's boundary is listed only where a wave doubles the cell. The softest mode there has 46% of its kinetic energy on Se, 24% on Rb, 17% on Ag and 14% on Nb."]}, "run_times": {"this_property": ["r²SCAN+rVV10 single point (16 atoms, 72 k-points): 74 s on 4 vCPUs (Intel Xeon).", "r²SCAN+rVV10 single point, 59 runs: from 12 s (16 atoms, 72 k-points) to 2.2 min (32 atoms, 36 k-points) on 16 vCPUs, summing to 52 min.", "r²SCAN DFPT permittivity and Born charges with their ground state (16 atoms, 48 k-points, further k-points of its own for the field's response): 34 s on 16 vCPUs (Intel Xeon).", "phonopy, phonon spectrum and thermal properties from given force constants (16 atoms): 5 s on 4 vCPUs (AMD EPYC).", "phonopy, phonon density of states from given force constants (16 atoms): 3 s on 4 vCPUs (AMD EPYC).", "phonopy, phonon dispersion from given force constants (16 atoms): 1 s on 4 vCPUs (AMD EPYC).", "Together these used 14 vCPU-hours."]}}